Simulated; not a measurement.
{"formula": "YZrTe3", "space_group": "P2_1/m", "property": "magnetic ground state among collinear orders", "method": {"name": "r²SCAN+rVV10", "program": "dft", "known_error": "On metals with no moment on V to Ni or in an f shell in our tests, it told rightly whether a magnet has a net moment or is an antiferromagnet in 4 of 7, gave moments to 7 of 18 that have no magnetic order, and made weak magnets' moments several times too large. Its competing phases and elements may have used any of our builds. Put on one zero, their energies agreed within 0.13 meV per atom in nine of ten, but about one magnetic run in fifty ended in another state."}, "notes": ["The moments are spins alone, and a site's is that within a sphere whose radius is about 0.4 of its atom's shortest bond.", "The values with spin–orbit coupling rest on a further run, with no atom moved and the spins started along c. All the others leave it out.", "r²SCAN+rVV10 can give a metal moments that are too large, or that the real one lacks, and can choose the wrong order."], "caution": "Some of these results are doubtful; see the notes after them.", "values": {"magnetic_order": "antiferromagnetic", "kind_of_order_is_decided_in_this_method": false, "net_moment_μB_per_formula_unit": 0.0, "site_moments_μB": {"Zr": [0.53, -0.53, 0.33, -0.33]}, "with_spin_orbit": {"sizes_of_spin_moments_μB": {"Zr": {"from": 0.32, "to": 0.52}}}, "without_it_on_the_same_k_points": {"sizes_of_spin_moments_μB": {"Zr": {"from": 0.32, "to": 0.52}}}, "list_of_orders": [{"order": "parallel spins", "energy_meV_per_magnetic_atom": 0}, {"order": "spins opposed in none of the Zr–Zr pairs at 3.57 Å, all at 7.26 Å and all at 7.31 Å", "energy_meV_per_magnetic_atom": 0.4}, {"order": "spins opposed in none of the Zr–Zr pairs at 3.57 Å, all at 7.26 Å and none at 7.31 Å", "energy_meV_per_magnetic_atom": 1.2}, {"order": "spins opposed in none of the Zr–Zr pairs at 3.57 Å, none at 7.26 Å and all at 7.31 Å", "energy_meV_per_magnetic_atom": 4.6}, {"order": "the ground state's order (spins opposed in 1/4 of the Zr–Zr pairs at 3.57 Å, 3/4 at 7.26 Å and 1/4 at 7.31 Å)", "energy_meV_per_magnetic_atom": 10.8}]}, "structure": {"cell": {"a": 8.353, "b": 4.148, "c": 8.667, "beta": 99.33}, "sites": [["Y", "2e", 0.1091, 0.25, 0.2836], ["Zr", "2e", 0.6285, 0.25, 0.1379], ["Te", "2e", 0.128, 0.25, 0.9076], ["Te", "2e", 0.5975, 0.25, 0.7971], ["Te", "2e", 0.7996, 0.25, 0.4557]], "relaxed_in": "r²SCAN+rVV10", "starting_structure": "a calculated one from the Alexandria database"}, "ground_state": {"method": "r²SCAN+rVV10", "program": "dft", "energy_above_hull_meV_per_atom": 95}, "notes_on_the_results": {"notes": ["By their coarse meshes of k-points, the list's energies can be several meV off.", "The magnetic order is undecided, since the lowest states are too close to rank with confidence. One of them has a net moment of 0.9 μB per formula unit, and the values are for another. Spins are opposed in 1/4 of the Zr–Zr pairs at 3.60 Å and in half at 4.15 Å. The spins form (012) layers 3.0 Å apart, two up and two down.", "This is the lowest state found from 11 collinear starts. The list's distances and energies, per Zr, are from rougher runs with fewer k-points, on the structure relaxed from parallel spins. With the two compared states relaxed and with the full k-points, this state lies 3.4 meV per Zr below parallel spins. The list leaves out further states, from +26 up.", "In its magnetic order, a distortion strains the crystal by up to 0.4% and shifts atoms by up to 0.10 Å, which is averaged out in the structure that is given. Before that averaging, half of Zr has 6 Te at 2.86 to 3.00 Å and half has 6 Te at 2.92 to 2.99 Å.", "The ground state's bands, in r²SCAN+rVV10, touch or overlap only slightly, and that functional can close a real gap."]}}